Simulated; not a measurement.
{"molecule": "SiCl(NHMe)", "what": "The cross section and rate for the ionisation of chloro(methylamido)silicon by electrons, with its polarisability, in the gas", "formula": "CH4ClNSi", "ligands": {"NHMe": "methylamido"}, "about": "Each species is calculated as one molecule in vacuum, in its lowest form found. Molecules are chosen to fill series, and some have never been made.", "series": ["The ions of MCl(NHMe), in the gas", "The ions of Si(NHMe)X, in the gas", "The ions of SiClX, in the gas", "The ions of SiClₙ(NHMe), in the gas"], "method": {"structure": "The lowest form found of the neutral, a singlet, from starts that the learned potential OrbMol-v2 proposed. It was relaxed in ωB97X-D3(BJ), in PySCF.", "cross_section": "The binary-encounter-Bethe (BEB) model of Kim and Rudd (Phys. Rev. A 50, 3954), a formula with no fitted constant, on the binding and kinetic energies of Hartree–Fock orbitals from PySCF 2.15.1. Those are in def2-TZVP. The level with the largest share (95%) of the orbital that ωB97X-D3(BJ)'s ion lacks is moved to ωB97M-V's vertical ionisation energy, as is any that lies above that, and the others keep Hartree–Fock's energies, which are often too deep. The rates depend strongly on those levels, so they're rougher than the peak. It's the total over all the ions that a collision gives, but leaves out excitation followed by autoionisation. Orbitals of like energies are listed together. Atoms beyond Ne have that basis uncontracted, and SBKJC core potentials, after Huo and Kim (Chem. Phys. Lett. 319, 576). Ionisation from those cores is left out.", "on_G₀W₀'s_levels": "The same sum, on ωB97X-D3(BJ)'s orbitals in that basis, with their binding energies from PySCF's G₀W₀ (density-fitted, by analytic continuation), and with no level moved. Each estimates a band of the photoelectron spectrum, without spin–orbit coupling, though beyond about 20 eV a real band often breaks up into satellites. Levels that DFT puts deeper than 40 eV only keep DFT's energies, and are marked so. A level's make-up is Löwdin's, in the free atoms' orbitals.", "dipole_and_polarisability": "ωB97M-V without its VV10 term, in PySCF, with all electrons in x2c-TZVPPall and diffuse functions. The polarisability is the electronic part alone, from the dipole in small static fields."}, "checks_against_measurements": ["On 13 measured peak cross sections of main-group molecules (etchants, CO2 and halides of Si, Ga, Ge and Sn), BEB on Hartree–Fock's levels is off by a mean of 1.54 Å² (20.6%), and it misses the limits that were set beforehand (20% in values, 50% in their differences, and 85% of those with the right sign). Its mean signed error is -9.8%, and its largest is 3.71 Å². Its differences between related molecules are 38% off, and 10 of the 11 that are clearly not zero have the right sign. On those 13, BEB on G₀W₀'s levels is off by 22.7%, and misses the limits too. On 7 more (alcohols, oxides of nitrogen and C2H2), which are too few to judge, the two are off by 12.5% and 20.6%, or 16.1% and 19.5% with a rough value for SiMe4.", "The rates, and the cross sections away from the peak, aren't checked.", "On 240 measured photoelectron bands up to 20 eV, of 50 small closed-shell molecules with no metal (matched in order), G₀W₀ is off by a mean of 0.24 eV (1.6%) and at most 1.0 eV, which passes the limit of 3% that was set beforehand. On 58 measured first bands of closed shells, many with heavy atoms, G₀W₀ is off by a mean of 0.15 eV (1.3%) and at most 0.5 eV, which passes the limit of 3% that was set beforehand. Radicals' aren't checked.", "On 16 measured polarisabilities (of hydrides, halides, three metallocenes and OsO4), ωB97M-V is off by a mean of 0.31 Å³ (3.6%), which passes the limit of 6% that was set beforehand, as do its trends. It had no case like this one, so this counts as unchecked."], "vertical_ionisation_energy_eV": {"ωB97M-V": 9.36, "PBE0-D3(BJ)": 9.18, "r²SCAN-D4": 9.04, "B2GP-PLYP-D3(BJ)": 9.24, "CCSD(T)": 9.36}, "Hartree–Fock_orbitals_[binding_eV,kinetic_eV,electrons]": [[9.5, 17.2, 2, "moved to the ionisation energy"], [11.0, 36.9, 2], [12.5, 23.9, 2], [12.8, 22.4, 2], [14.2, 30.2, 2], [15.4, 27.1, 2], [16.6, 27.1, 2], [17.4, 33.0, 2], [19.5, 28.7, 2], [25.1, 37.7, 2], [29.3, 14.9, 2], [32.5, 46.6, 2], [306.6, 435.9, 2], [423.6, 601.8, 2]], "BEB_cross_section_Å²": {"10 eV": 0.138, "12 eV": 0.673, "15 eV": 2.0, "20 eV": 4.56, "30 eV": 8.13, "50 eV": 10.9, "70 eV": 11.3, "100 eV": 10.9, "200 eV": 8.4, "500 eV": 4.83, "1000 eV": 2.9}, "its_peak": {"eV": 69, "Å²": 11.3}, "BEB_rate_coefficient_for_Maxwellian_electrons_m³_per_s": {"kT = 2 eV": {"value": 3.6e-16, "with_the_methods'_highest_and_lowest_ionisation_energies": [3.6e-16, 4.2e-16]}, "kT = 3 eV": {"value": 2.7e-15, "with_the_methods'_highest_and_lowest_ionisation_energies": [2.7e-15, 3e-15]}, "kT = 5 eV": {"value": 1.7e-14, "with_the_methods'_highest_and_lowest_ionisation_energies": [1.7e-14, 1.8e-14]}, "kT = 10 eV": {"value": 8.3e-14, "with_the_methods'_highest_and_lowest_ionisation_energies": [8.3e-14, 8.6e-14]}}, "on_G₀W₀'s_levels": {"G₀W₀_levels_[binding_eV,kinetic_eV,electrons,make-up]": [[9.5, 19.0, 2, "38% Si 3s, 31% Si 3p"], [10.3, 37.5, 2, "63% N 2p"], [11.8, 23.9, 2, "89% Cl 3p"], [12.1, 22.3, 2, "78% Cl 3p"], [13.4, 31.3, 2, "31% Cl 3p, 20% N 2p"], [14.5, 27.5, 2, "32% C 2p, 23% Cl 3p"], [15.6, 27.5, 2, "52% C 2p, 27% H 1s"], [16.2, 33.3, 2, "34% N 2p, 25% C 2p"], [17.9, 28.1, 2, "51% N 2p"], [22.4, 38.8, 2, "32% C 2s, 32% H 1s"], [24.7, 15.1, 2, "82% Cl 3s"], [28.0, 47.1, 2, "51% N 2s"], [280.6, 435.5, 2, "99% C 1s", "DFT's"], [392.4, 601.3, 2, "100% N 1s", "DFT's"]], "BEB_cross_section_Å²": {"10 eV": 0.106, "12 eV": 0.739, "15 eV": 2.34, "20 eV": 5.25, "30 eV": 9.16, "50 eV": 12.1, "70 eV": 12.5, "100 eV": 11.9, "200 eV": 9.13, "500 eV": 5.22, "1000 eV": 3.13}, "its_peak": {"eV": 67, "Å²": 12.5}, "BEB_rate_coefficient_for_Maxwellian_electrons_m³_per_s": {"kT = 2 eV": 4.1e-16, "kT = 3 eV": 3.1e-15, "kT = 5 eV": 1.9e-14, "kT = 10 eV": 9.4e-14}, "agreement": "Its first level, at 9.46 eV, is 1% above ωB97M-V's vertical ionisation energy. Its peak is 10% above that on Hartree–Fock's levels, and its rate at kT = 3 eV is 14% above theirs."}, "in_ωB97M-V": {"dipole_moment_D": 2.9, "mean_polarisability_Å³": 10.0}, "atoms_in_ωB97X-D3(BJ)_Å": "Si 0.000 0.000 0.000; Cl -1.901 0.083 -0.900; C 2.186 -1.319 -1.111; N 0.786 -0.923 -1.189; H 2.294 -2.408 -1.103; H 2.620 -0.931 -0.186; H 2.762 -0.916 -1.949; H 0.304 -1.244 -2.017", "run_times": ["ωB97X-D3(BJ) relaxations of a neutral species, with its vibrations, and its single points in four functionals and with spin–orbit coupling, and its ions at that structure, its Hartree–Fock orbitals and its dipole in small fields, in PySCF (8 atoms): 296 s on 4 vCPUs (AMD EPYC).", "ωB97X-D3(BJ) single points of a neutral and its cation, with the neutral's Hartree–Fock orbitals and G0W0 levels, in PySCF (8 atoms): 36 s on 4 vCPUs (Intel Xeon)."]}